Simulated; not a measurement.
{"formula": "Ta", "space_group": "Im-3m", "property": "the elastic constants, and the bulk, shear and Young's moduli", "method": {"name": "small strains, starting from the crystal as relaxed in MS2", "program": "VASP 6.6.1", "run_in": "MS2", "as_run": ["VASP strained the relaxed crystal, in MS2."], "in_general": "The cell is strained slightly along each independent direction, its atoms are relaxed, and the elastic constants are read from the stresses, in the ground state's own method and magnetic order. The moduli are Hill's means for a dense polycrystal at 0 K. They say how a perfect crystal gives at first, and nothing of when it yields or breaks. Our DFT code, VASP or ABINIT gives the forces and stresses, and our own scripts fit the constants to them. Outside our DFT code they also relax the atoms, and they correct VASP's stress for its cutoff."}, "notes": ["VASP strained the relaxed crystal, in MS2."], "values": {"bulk_modulus_in_GPa": 209, "shear_modulus_in_GPa": 68, "Young's_modulus_in_GPa": 183}, "structure": {"cell": {"a": 3.276}, "sites": [["Ta", "2a", 0, 0, 0]], "relaxed_in": "MS2", "starting_structure": "a measured one from the Crystallography Open Database"}, "notes_on_the_results": {"notes": ["Elastic constants in GPa (atoms relaxed under strains of about 2%): C₁₁ = 284, C₁₂ = 172, C₄₄ = 76.4.", "A polycrystal, by Hill's mean: bulk modulus 209 GPa, shear modulus 67.5 GPa, Young's modulus 183 GPa, Poisson's ratio 0.35."]}, "run_times": {"this_calculation": ["The learned potential PET-OMat, finite-difference Hessian to precondition DFT's relaxation, 2 runs (1 atom): 1 s each on 4 vCPUs (Intel Xeon).", "VASP, MS2 relaxation in a fixed cell for the elastic constants, 2 runs (1 atom, 29×29×29 k-mesh, 1 step): 2.3 to 2.4 min each on 16 vCPUs (Intel Xeon).", "Together these used 74 vCPU-minutes."]}}